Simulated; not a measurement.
{"formula": "MgFe2(PO4)2(OH)2·8H2O", "space_group": "P-1", "property": "magnetic ground state among collinear orders", "method": {"name": "r²SCAN+U (U = 2.5 eV on Fe)", "program": "dft", "known_error": "On oxides and halides with a U in our tests, it told rightly whether a magnet has a net moment or is an antiferromagnet in 158 of 184, missed measured ordered moments by 0.3 μB on average, and gave an order to 10 of 11 that really have none. Its competing phases and elements may have used one too. Put on one zero, their energies agreed within 0.13 meV per atom in nine of ten, but about one magnetic run in fifty ended in another state."}, "notes": ["The moments are spins alone, and a site's is that within a sphere whose radius is about 0.4 of its atom's shortest bond.", "A label such as Fe1 counts that element's sites, in the structure's order.", "In our tests on oxides, the gap in r²SCAN with a U missed measured ones by 0.5 eV on average, and was about as often too wide as too narrow."], "caution": "Some of these results are doubtful; see the notes after them.", "structure": {"cell": {"a": 5.361, "b": 7.236, "c": 10.196, "alpha": 73.61, "beta": 78.71, "gamma": 68.05}, "sites": [["Mg", "1a", 0, 0, 0], ["Fe", "1f", 0.5, 0, 0.5], ["Fe", "1g", 0, 0.5, 0.5], ["H", "2i", 0.0861, 0.5972, 0.0919], ["H", "2i", 0.0859, 0.3102, 0.3137], ["H", "2i", 0.179, 0.5072, 0.7315], ["H", "2i", 0.2212, 0.6173, 0.9416], ["H", "2i", 0.3586, 0.9603, 0.7971], ["H", "2i", 0.4233, 0.6491, 0.1859], ["H", "2i", 0.4745, 0.9856, 0.1196], ["H", "2i", 0.4774, 0.4276, 0.2749], ["H", "2i", 0.4848, 0.6735, 0.4833], ["P", "2i", 0.0911, 0.93, 0.327], ["O", "2i", 0.0001, 0.5386, 0.6994], ["O", "2i", 0.077, 0.6902, 0.0022], ["O", "2i", 0.1675, 0.7163, 0.4263], ["O", "2i", 0.1829, 0.9059, 0.1786], ["O", "2i", 0.216, 0.9564, 0.657], ["O", "2i", 0.241, 0.0541, 0.3611], ["O", "2i", 0.3668, 0.2988, 0.4922], ["O", "2i", 0.3669, 0.9747, 0.8885], ["O", "2i", 0.4415, 0.4895, 0.8003]], "relaxed_in": "r²SCAN+U (U = 2.5 eV on Fe)", "starting_structure": "a measured one from the Crystallography Open Database"}, "values": {"magnetic_order": "antiferromagnetic", "kind_of_order_is_decided_in_this_method": true, "net_moment_μB_per_formula_unit": 0.0, "site_moments_μB": {"Fe1": [4.05, -4.05], "Fe2": [4.03, -4.03], "O3": [0.07, -0.07], "O5": [0.06, -0.06], "O6": [0.07, -0.07]}, "list_of_orders": [{"order": "the ground state's order (spins opposed in all of the Fe1–Fe2 pairs at 3.62 Å, none at 5.25 Å, all of the Fe1–Fe1 pairs at 5.37 Å and none of the Fe1–Fe2 pairs at 9.99 Å)", "energy_meV_per_magnetic_atom": -56}, {"order": "spins opposed in all of the Fe1–Fe2 pairs at 3.62 Å, none at 5.25 Å, all of the Fe1–Fe1 pairs at 5.37 Å and all of the Fe1–Fe2 pairs at 9.99 Å", "energy_meV_per_magnetic_atom": -56}, {"order": "spins opposed in all of the Fe1–Fe2 pairs at 3.62 Å, all at 5.25 Å, none of the Fe1–Fe1 pairs at 5.37 Å and all of the Fe1–Fe2 pairs at 9.99 Å", "energy_meV_per_magnetic_atom": -53}, {"order": "parallel spins", "energy_meV_per_magnetic_atom": 0}]}, "ground_state": {"method": "r²SCAN+U", "program": "dft", "energy_above_hull_meV_per_atom": 0}, "notes_on_the_results": {"notes": ["By their coarse meshes of k-points, the list's energies can be several meV off.", "Spins are opposed in all of the Fe1–Fe2 pairs at 3.61 Å. The spins form alternating (1 −1 0) layers, 3.4 Å apart.", "This is the lowest state found from 11 collinear starts. The list's distances and energies, per Fe, are from rougher runs with fewer k-points, on the structure relaxed from parallel spins. With the two compared states relaxed and with the full k-points, this state lies 57 meV per Fe below parallel spins. The list leaves out further states, from −53 up."]}}